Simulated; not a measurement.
{"material": "amorphous SiO₂/largely crystalline HfO₂ with an oxide layer of 75% Lu and 25% Ga", "family": "dipole layers between amorphous silica and largely crystalline hafnia", "design": {"dopant": "Ga", "codopant": "Lu", "share": 75}, "added_cations_1e14_per_cm2": {"Ga": 1.81, "Lu": 5.44}, "method": "Learned potentials made this structure. NEP89 quenched the two films, and PET-MAD relaxed them, and then, with every mass set to 25 u, melted the middle of the stack at 5000 K, held it at 3200 K for 4.5 ps, cooled it to 1400 K in 9 ps and then to 100 K, and relaxed it. r²SCAN at 500 eV (PAW, Γ point, dipole correction) then relaxed it for up to 12 steps, towards 0.12 eV/Å. Atoms tagged 0 stayed where the potentials put them, and those tagged 2 moved as one body. The undoped stacks' and crystalline oxides' values were calculated beforehand in the DFT code, with the same PAW files. A threshold shift is the vacuum step of a blank, which is the same stack with a layer of HfO₂, less this stack's.", "check_against_measurements": "This method missed its check: for six elements, differences between mean shifts were 0.32 V off, where 0.25 was allowed and predicting no change gives 0.44. That supports a large change's direction, and not its size. The other quantities are unchecked. No measured shift was compared for Ga. No measured shift was compared for Lu.", "limits": "There is no silicon channel, gate metal or fixed charge, and the layer was put at the interface by hand. The potentials have no explicit long-range electrostatics. PET-MAD's energies favour large dipoles more than r²SCAN's do, so it probably exaggerates differences between layers. The slab's free faces can set its gap. The melt's height is fixed by an assumed volume for each oxide, which the added thickness mostly repeats.", "note": "This is one small glass. Its step scatters from glass to glass by 0.6 to 1.2 V, depending on the layer, so only the mean of many is a prediction. A state's shares are as the DFT code divides it among the atoms, and another division would give other shares.", "zero_of_the_shifts": "The blank only adds HfO₂ to HfO₂, which should shift nothing, yet its vacuum step lies 0.26 ± 0.05 V from that of the stack with no layer, for an unknown cause. So the zero of these shifts is unsure by about that much, and those from the blank were mostly more negative than the measured ones. This layer's mean shift is negative from the blank and positive from the stack with no layer, so the calculation doesn't show which way it moves a threshold.", "threshold_shift_of_all_cells_V": {"mean": -0.138, "standard_error": 0.07, "cells": 128, "mean_from_the_stack_with_no_layer": 0.127}, "r2SCAN": {"vacuum_step_hafnia_less_silica_eV": -1.387, "slab_gap_eV": 4.016, "highest_filled_state_shares": {"O": 0.93, "Si": 0.0, "Hf": 0.04, "Lu": 0.02, "Ga": 0.0}, "lowest_empty_state_shares": {"O": 0.58, "Si": 0.03, "Hf": 0.1, "Lu": 0.14, "Ga": 0.15}, "threshold_shift_V": 0.389, "largest_force_left_eV_per_angstrom": 0.119, "dopants": {"Ga": {"effective_coordination_number": 3.88, "oxygen_bond_angstrom": 1.849, "share_of_its_oxygens_on_Si": 0.43, "share_of_its_oxygens_on_Hf": 0.29}, "Lu": {"effective_coordination_number": 5.03, "oxygen_bond_angstrom": 2.198, "share_of_its_oxygens_on_Si": 0.39, "share_of_its_oxygens_on_Hf": 0.65}}, "Si_O_Si_bridges": 42, "oxygens_on_one_Si": 12, "O_O_bonds": 0}, "structure_from_the_learned_potentials": {"cell_angstrom": [10.5, 10.5, 29.0], "elements": "O O Si Si Si Si O Si O O O Si O O O O O O O O Si Si Si Si O O O O O O O Si O O O O O O Si O Si O O O Si Si Si Si O O Si Si Si O O O Si O O O O O O Si Si Si O O O O O O Hf O O O Hf O Hf O O Hf Hf O Hf O O O O Hf O Hf Hf O O O O O O O O O O O O O O O O Hf O O Hf Hf O Hf O O O O Hf Hf Hf O Hf Hf Hf Hf O O O O O O Hf O O O O Hf Hf O O Hf O O Lu O O Ga O O O O Lu Lu O Ga Lu O Lu O Lu O", "tags": "01000011111001110101001001000010001001101101101111101111101100010011000011211122222122212221112211222121211111121222211212121221121122211211212111111111111111111111", "positions_angstrom": [[1.488, 1.186, 6.956], [3.535, 1.09, 10.281], [5.208, 3.607, 6.3], [2.001, 6.512, 8.521], [0.108, 1.765, 7.65], [2.524, 10.424, 6.73], [0.405, 5.946, 11.689], [7.455, 2.471, 10.571], [2.847, 3.499, 10.936], [3.308, 2.779, 15.368], [6.822, 3.675, 9.68], [10.142, 4.735, 7.95], [2.964, 9.984, 8.248], [9.904, 10.184, 10.616], [5.245, 9.551, 9.815], [6.172, 0.276, 15.521], [0.076, 7.246, 5.156], [9.342, 8.775, 12.745], [6.92, 10.474, 6.168], [7.168, 8.225, 14.824], [5.449, 0.636, 6.502], [6.545, 5.991, 6.441], [3.822, 4.703, 11.476], [3.738, 6.014, 6.165], [5.057, 3.62, 7.916], [6.999, 4.635, 14.016], [7.717, 6.801, 5.685], [5.443, 2.107, 5.823], [2.614, 6.814, 5.332], [1.752, 9.341, 5.798], [2.133, 7.163, 9.954], [5.653, 4.68, 8.979], [9.348, 0.839, 7.141], [1.266, 7.563, 7.524], [7.513, 9.12, 10.906], [9.539, 5.99, 7.129], [3.376, 6.123, 7.75], [1.934, 0.426, 14.686], [9.508, 5.893, 10.744], [9.103, 8.836, 6.271], [2.32, 1.917, 14.34], [0.455, 1.653, 9.179], [10.342, 3.314, 7.17], [9.081, 2.268, 10.733], [7.931, 4.198, 12.778], [9.23, 7.217, 6.085], [2.686, 1.958, 11.389], [5.871, 9.147, 15.331], [4.686, 5.19, 10.156], [9.379, 4.888, 9.442], [10.33, 1.239, 10.598], [4.172, 0.146, 9.127], [1.797, 6.94, 11.528], [8.306, 5.401, 11.737], [9.413, 7.479, 10.363], [1.882, 8.303, 12.303], [9.086, 8.875, 11.173], [7.96, 9.428, 8.365], [1.124, 1.497, 11.552], [6.979, 1.02, 10.051], [6.523, 4.466, 5.874], [3.907, 4.44, 5.737], [3.986, 0.092, 5.982], [6.867, 9.914, 9.663], [1.427, 7.761, 5.908], [8.323, 10.082, 6.939], [4.684, 4.254, 12.716], [2.917, 5.9, 12.07], [5.176, 6.732, 5.974], [1.083, 5.178, 8.56], [6.45, 5.825, 8.092], [5.37, 0.556, 8.121], [7.631, 1.52, 19.662], [9.358, 3.663, 13.304], [7.558, 4.114, 22.022], [0.909, 8.37, 18.753], [5.541, 9.386, 18.577], [9.266, 5.396, 20.19], [7.559, 7.895, 23.401], [0.564, 6.649, 21.819], [4.059, 4.12, 22.031], [5.81, 5.231, 22.305], [4.057, 7.898, 23.406], [0.22, 5.818, 18.026], [5.809, 10.487, 22.313], [0.559, 4.119, 22.031], [9.309, 1.35, 23.793], [2.332, 0.27, 20.131], [2.308, 1.354, 23.801], [4.059, 2.65, 23.425], [5.809, 1.352, 23.791], [0.363, 6.699, 19.756], [7.553, 6.503, 19.688], [2.471, 2.821, 20.088], [2.309, 9.047, 23.837], [2.309, 3.799, 23.844], [2.408, 8.804, 16.474], [4.12, 0.302, 18.15], [9.305, 3.795, 23.843], [0.562, 9.373, 22.021], [4.051, 1.401, 21.838], [7.354, 2.552, 17.648], [2.307, 6.604, 23.784], [7.636, 10.458, 18.093], [7.557, 1.397, 21.836], [1.06, 3.149, 17.932], [4.583, 8.883, 14.447], [5.944, 2.718, 19.8], [9.359, 2.627, 19.551], [5.758, 4.044, 18.157], [3.964, 5.377, 18.061], [4.047, 6.649, 21.82], [9.246, 8.273, 14.638], [0.561, 7.897, 23.406], [5.811, 9.042, 23.833], [2.309, 10.492, 22.318], [7.559, 9.369, 22.014], [6.027, 7.806, 19.67], [1.85, 5.348, 15.848], [4.057, 9.374, 22.021], [2.365, 9.77, 18.192], [0.559, 2.65, 23.425], [4.086, 1.717, 19.723], [9.31, 6.6, 23.773], [0.808, 1.845, 19.687], [9.309, 5.23, 22.305], [2.308, 5.237, 22.31], [4.091, 6.563, 19.666], [5.867, 0.197, 20.163], [5.812, 3.796, 23.843], [8.996, 7.885, 19.438], [0.608, 0.416, 18.167], [5.807, 6.602, 23.771], [0.561, 1.402, 21.838], [7.559, 2.648, 23.421], [2.235, 5.92, 20.156], [9.24, 0.142, 20.183], [9.308, 9.04, 23.831], [5.786, 5.319, 20.058], [9.58, 9.548, 18.443], [9.31, 10.486, 22.314], [3.699, 8.389, 18.973], [7.557, 6.643, 21.817], [2.65, 3.962, 17.063], [8.991, 6.339, 14.897], [7.465, 5.491, 17.875], [1.041, 7.246, 16.648], [9.685, 8.706, 16.593], [0.705, 7.532, 14.591], [9.747, 2.536, 14.789], [3.253, 1.855, 12.936], [8.92, 1.056, 15.342], [5.604, 4.394, 16.128], [9.64, 3.997, 15.884], [0.276, 5.181, 14.331], [7.029, 6.032, 15.657], [4.156, 2.847, 17.968], [7.518, 1.058, 16.493], [5.248, 3.264, 14.346], [1.014, 2.88, 14.265], [9.486, 4.09, 17.941], [7.09, 2.921, 12.124], [2.506, 8.98, 14.232], [5.782, 8.455, 16.835]]}, "structure_after_r2SCAN": {"cell_angstrom": [10.5, 10.5, 29.0], "elements": "O O Si Si Si Si O Si O O O Si O O O O O O O O Si Si Si Si O O O O O O O Si O O O O O O Si O Si O O O Si Si Si Si O O Si Si Si O O O Si O O O O O O Si Si Si O O O O O O Hf O O O Hf O Hf O O Hf Hf O Hf O O O O Hf O Hf Hf O O O O O O O O O O O O O O O O Hf O O Hf Hf O Hf O O O O Hf Hf Hf O Hf Hf Hf Hf O O O O O O Hf O O O O Hf Hf O O Hf O O Lu O O Ga O O O O Lu Lu O Ga Lu O Lu O Lu O", "tags": "01000011111001110101001001000010001001101101101111101111101100010011000011211122222122212221112211222121211111121222211212121221121122211211212111111111111111111111", "positions_angstrom": [[1.488, 1.186, 6.956], [3.548, 1.128, 10.229], [5.208, 3.607, 6.3], [2.001, 6.512, 8.521], [0.108, 1.765, 7.65], [2.524, 10.424, 6.73], [0.465, 5.872, 11.61], [7.463, 2.417, 10.522], [2.818, 3.481, 11.027], [3.551, 2.442, 15.3], [6.813, 3.651, 9.686], [10.142, 4.735, 7.95], [2.964, 9.984, 8.248], [9.91, 10.128, 10.618], [5.238, 9.539, 9.817], [6.432, -0.231, 15.52], [0.076, 7.246, 5.156], [9.429, 8.612, 12.705], [6.92, 10.474, 6.168], [7.468, 7.804, 14.72], [5.449, 0.636, 6.502], [6.545, 5.991, 6.441], [3.845, 4.669, 11.507], [3.738, 6.014, 6.165], [5.057, 3.62, 7.916], [7.164, 4.417, 13.973], [7.717, 6.801, 5.685], [5.443, 2.107, 5.823], [2.614, 6.814, 5.332], [1.752, 9.341, 5.798], [2.186, 7.132, 9.953], [5.653, 4.68, 8.979], [9.348, 0.839, 7.141], [1.266, 7.563, 7.524], [7.527, 9.077, 10.908], [9.539, 5.99, 7.129], [3.376, 6.123, 7.75], [2.281, 0.086, 14.661], [9.549, 5.818, 10.721], [9.103, 8.836, 6.271], [2.552, 1.596, 14.293], [0.474, 1.606, 9.168], [10.342, 3.314, 7.17], [9.089, 2.216, 10.659], [8.1, 3.993, 12.749], [9.23, 7.217, 6.085], [2.696, 1.911, 11.377], [6.151, 8.674, 15.226], [4.676, 5.15, 10.166], [9.37, 4.834, 9.416], [10.343, 1.181, 10.578], [4.172, 0.146, 9.127], [1.826, 6.891, 11.517], [8.431, 5.236, 11.756], [9.391, 7.397, 10.336], [1.91, 8.278, 12.25], [9.103, 8.799, 11.159], [7.96, 9.428, 8.365], [1.138, 1.446, 11.534], [6.97, 0.976, 10.025], [6.523, 4.466, 5.874], [3.907, 4.44, 5.737], [3.986, 0.092, 5.982], [6.87, 9.871, 9.667], [1.427, 7.761, 5.908], [8.323, 10.082, 6.939], [4.733, 4.201, 12.72], [2.949, 5.874, 12.109], [5.176, 6.732, 5.974], [1.083, 5.178, 8.56], [6.45, 5.825, 8.092], [5.37, 0.556, 8.121], [7.934, 0.974, 19.564], [9.5, 3.344, 13.22], [7.879, 3.539, 21.915], [1.228, 7.855, 18.654], [5.85, 8.861, 18.44], [9.602, 4.85, 20.078], [7.88, 7.32, 23.294], [0.885, 6.073, 21.712], [4.38, 3.545, 21.924], [6.13, 4.656, 22.198], [4.378, 7.323, 23.3], [0.569, 5.302, 17.92], [6.13, 9.912, 22.206], [0.88, 3.544, 21.924], [9.63, 0.774, 23.687], [2.646, -0.275, 20.031], [2.629, 0.779, 23.694], [4.38, 2.075, 23.318], [6.13, 0.776, 23.684], [0.694, 6.168, 19.648], [7.88, 5.975, 19.605], [2.77, 2.272, 20.023], [2.63, 8.471, 23.731], [2.63, 3.224, 23.737], [2.708, 8.317, 16.368], [4.437, -0.203, 18.039], [9.626, 3.219, 23.736], [0.883, 8.798, 21.914], [4.372, 0.826, 21.731], [7.663, 2.05, 17.578], [2.628, 6.029, 23.678], [7.962, 9.94, 17.983], [7.878, 0.821, 21.729], [1.353, 2.651, 17.863], [4.875, 8.472, 14.306], [6.248, 2.164, 19.713], [9.658, 2.079, 19.474], [6.069, 3.515, 18.063], [4.269, 4.915, 17.951], [4.368, 6.074, 21.714], [9.532, 7.871, 14.526], [0.882, 7.321, 23.299], [6.132, 8.467, 23.726], [2.63, 9.917, 22.212], [7.88, 8.794, 21.908], [6.358, 7.266, 19.498], [2.111, 4.896, 15.748], [4.378, 8.798, 21.914], [2.684, 9.259, 18.106], [0.88, 2.074, 23.319], [4.393, 1.189, 19.625], [9.631, 6.024, 23.666], [1.107, 1.312, 19.593], [9.63, 4.655, 22.198], [2.629, 4.661, 22.203], [4.422, 6.054, 19.566], [6.186, -0.375, 20.055], [6.133, 3.221, 23.737], [9.325, 7.34, 19.321], [0.92, -0.104, 18.07], [6.128, 6.027, 23.665], [0.882, 0.826, 21.732], [7.88, 2.072, 23.315], [2.565, 5.39, 20.046], [9.551, -0.414, 20.088], [9.628, 8.464, 23.724], [6.102, 4.779, 19.959], [9.898, 9.024, 18.361], [9.631, 9.911, 22.207], [4.021, 7.885, 18.884], [7.878, 6.068, 21.71], [2.921, 3.536, 17.017], [9.262, 5.937, 14.8], [7.8, 4.983, 17.811], [1.308, 6.784, 16.533], [9.967, 8.26, 16.478], [0.974, 7.101, 14.456], [9.929, 2.16, 14.681], [3.391, 1.652, 12.844], [9.138, 0.644, 15.176], [5.923, 3.925, 16.076], [9.862, 3.583, 15.811], [0.53, 4.779, 14.232], [7.328, 5.66, 15.683], [4.425, 2.38, 17.907], [7.805, 0.578, 16.401], [5.446, 3.038, 14.179], [1.206, 2.496, 14.192], [9.785, 3.581, 17.878], [7.134, 2.786, 12.104], [2.79, 8.626, 14.173], [6.044, 7.885, 16.696]]}, "run_times": ["melt and quench of 2 cells with the learned potential PET-MAD, 64 runs (164 atoms): 2,304 to 6,166 s each on 4 vCPUs (AMD EPYC, Intel Xeon).", "r²SCAN relaxation, 128 runs (164 atoms): 111 to 1,505 s each on 16 vCPUs (AMD EPYC, Intel Xeon).", "HSE06 single point, 4 runs (164 atoms): 470 to 1,416 s each on 16 vCPUs (AMD EPYC, Intel Xeon)."]}